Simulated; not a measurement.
{"formula": "Ta2V3Si", "space_group": "R-3m", "property": "relaxed structure and formation energy", "method": {"name": "r²SCAN", "program": "dft", "known_error": "On alloys and other crystals with few anions or none in our tests, it missed measured formation enthalpies by 0.05 eV per atom and volumes by 1.5% on average. Its competing phases and elements may have used any of our builds. Put on one zero, their energies agreed within 0.13 meV per atom in nine of ten, but about one magnetic run in fifty ended in another state."}, "notes": ["A learned potential took the relaxation's first steps, and DFT finished it. No distortion of lower symmetry was looked for, except any that an order of spins or orbitals brings, so the crystal may be unstable against one.", "The values with spin–orbit coupling rest on a further run, with no atom moved. All the others leave it out.", "The hull is built from a list of measured and predicted phases of these elements, in the same method. Most of those were relaxed by a learned potential and then loosely by DFT, which in a few left the potential's cell as it was.", "In our tests the cohesive energies of 22 transition metals missed by 0.4 eV per atom on average, and a compound carries its elements' errors in proportion.", "The states at the Fermi level are averaged over about 0.1 eV.", "The formation energy is relative to bcc Ta, bcc V and diamond Si."], "values": {"formation_energy_eV_per_atom": -0.366, "energy_above_hull_meV_per_atom": 43, "cohesive_energy_eV_per_atom": 6.13, "band_gap_eV": 0.0, "states_at_fermi_level_per_eV_per_atom": 0.85, "unenhanced_sommerfeld_coefficient_mJ_per_K2_per_mol_of_atoms": 2.0, "density_g_per_cm3": 10.28, "volume_Å3_per_atom": 14.61, "magnetic_order": "none", "formation_energy_with_spin_orbit_eV_per_atom": -0.369, "band_gap_with_spin_orbit_eV": 0.0, "states_at_fermi_level_with_spin_orbit_per_eV_per_atom": 0.85, "dimensions_of_bonding": 3, "is_polar": false, "nearest_neighbours_Å": {"V–V": 2.46, "V–Si": 2.53, "Ta–Si": 2.89}, "neighbours": {"Ta": "3 Si at 2.89 Å, 9 V (6 at 2.92 and 3 at 2.97 Å) and 4 Ta (3 at 3.02 and 1 at 3.15 Å)", "V": "4 V at 2.46 Å, 2 Si at 2.53 Å and 6 Ta (4 at 2.92 and 2 at 2.97 Å) [icosahedron]", "Si": "6 V at 2.53 Å and 6 Ta at 2.89 Å [icosahedron]"}, "lowest_mixture_of_other_formulas": [{"formula": "TaV2", "space_group": "P6_3/mmc", "share_of_atoms": 0.5, "formation_energy_eV_per_atom": -0.136, "structure_is_by_analogy": true}, {"formula": "TaVSi", "space_group": "Pnma", "share_of_atoms": 0.5, "formation_energy_eV_per_atom": -0.683, "structure_is_from": "Alexandria"}], "energy_above_that_mixture_meV_per_atom": 43}, "structure": {"cell": {"a": 4.921, "c": 12.545}, "sites": [["Ta", "6c", 0, 0, 0.3743], ["V", "9d", 0.5, 0, 0.5], ["Si", "3a", 0, 0, 0]], "relaxed_in": "r²SCAN", "before_relaxation": {"source": "a calculated one from the Alexandria database", "space_group": "R-3m", "cell": {"a": 4.943, "c": 12.605}, "sites": [["Ta", "6c", 0, 0, 0.3745], ["V", "9d", 0.5, 0, 0.5], ["Si", "3a", 0, 0, 0]]}}, "notes_on_the_results": {"notes": ["Another structure of this formula, one from the Materials Project in space group P6_3/mmc, lies 7 meV per atom below the crystal. That structure has a formation energy of −0.374 eV per atom and 14.6 Å³ per atom, and is listed with 12 atoms in its primitive cell. On its own mesh of k-points, that structure's gap is zero in r²SCAN. The Materials Project or the COD lists a sample in that space group.", "The TaV₂ in the mixture lies 15 meV per atom below a measured form, which is in space group Fd-3m (COD 1527465).", "No lower state came from starting with parallel or opposed spins."]}, "run_times": {"relaxation_and_ground_state": ["The learned potential PET-OMat, first guess at the structure, which DFT may not use (6 atoms): 11 s on 4 vCPUs (Intel Xeon).", "r²SCAN single point, 10 runs: from 6 s (6 atoms, 7×7×7 k-mesh, light settings) to 36 s (12 atoms, 196 k-points, spin-polarised, light settings) on 4 vCPUs, summing to 2.2 min.", "r²SCAN single point, 3 runs (12 atoms, spin-polarised, light settings): from 15 s to 30 s (both of those: 256 k-points) on 16 vCPUs (Intel Xeon), summing to 62 s.", "r²SCAN relaxation (6 atoms, 432 k-points, 5 steps): 16 s on 4 vCPUs (Intel Xeon).", "r²SCAN relaxation (6 atoms, 1,024 k-points, 5 steps): 6 s on 16 vCPUs (Intel Xeon).", "r²SCAN single point with band energies (6 atoms, 8×8×8 k-mesh, bands at 278 k-points): 16 s on 4 vCPUs (AMD EPYC).", "r²SCAN single point with density of states (6 atoms, 6×6×6 k-mesh, 12×12×12 k-mesh for the density of states): 12 s on 4 vCPUs (Intel Xeon).", "r²SCAN+SOC single point with density of states (6 atoms, 6×6×6 k-mesh, 12×12×12 k-mesh for the density of states): 17 s on 16 vCPUs (Intel Xeon).", "Together these used 35 vCPU-minutes."]}}